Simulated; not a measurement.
{"property": "formation energy and charge levels of a defect in a 2D semiconductor or insulator", "host": "monolayer MoSSe (Janus 2H)", "formula": "MoSSe", "defect": "Y on a site of Mo", "symbol": "Y_Mo", "series": ["Atoms on a site of Mo, in monolayer MoSSe, with what is put in changing", "Monolayers with Y on the site of a cation, with the host changing"], "method": "Plane-wave PAW DFT in our DFT code, on a free-standing monolayer that repeats only in its plane, with no symmetry and no vibrations. r²SCAN+rVV10 made 69 rough relaxations in a cell of 48 sites at one k-point, from different sites, remade bonds, random moves and net spins, and from the lowest neutral shapes among 120 relaxations in a learned potential. The search had no starts from the learned potential PET-MAD. In 3,051 other cases its starts gave a neutral form over 0.1 eV (4% of a typical gap) below the other first starts' in 1.0%, and such a form of another defect in 2.4%. That test covered only neutral states. r²SCAN+rVV10 relaxed the lowest few at each charge in the main cell of 108 sites at Γ, and HSE06, which has no dispersion here, relaxed the lowest few of those, and each charge's shape at the next. r²SCAN+rVV10 also tried HSE06's lowest. rev-vdW-DF2 relaxed only r²SCAN+rVV10's lowest, or failing that HSE06's. Each of these three functionals has its own lattice, which is held. Forces were brought under 0.025 eV/Å. The charges from −2 to +2 were tried. The screened hybrid is a single point on HSE06's structure. It is r²SCAN with a share of exact exchange that follows the sheet's calculated screening, from 6% at short range to 100% at long range. Spin–orbit coupling is only in the values that name it, which are single points with any moment along the normal. Each listed charge's lowest state in the main cell was tested by our DFT code's search for lower electronic states. A charged cell is corrected to a lone defect by our own form of the dielectric-slab correction (after Komsa and others, Phys. Rev. X 4, 031044), with r²SCAN+rVV10's static polarisabilities and the far atoms' potentials.", "lab_check_and_known_error": "This kind missed its lab check for levels, sites and ionisation energies, and passed it for the type of doping. The levels were measured by tunnelling in Mo and W dichalcogenides on substrates, while these sheets are free, and are themselves uncertain by 0.1 to 0.35 eV. With spin–orbit shifts added, HSE06's one-electron levels missed 21 measured depths by 0.30 eV on average (14% of the gap, against a mark of 10%), mostly by being shallower, and ordered 87% of clearly different pairs rightly. Its charge transition levels missed 12 by 0.29 eV (15%), the screened hybrid's by 0.27 (14%), and both ordered only 55% rightly. HSE06 had the measured type of doping in 24 of 26 cases, and the site, shape or spin in 10 of 14, some of them measured on thicker crystals, and two hosts' ionisation energies missed by 3% on average. Before doubtful measurements were set aside those were 25 of 29, 10 of 15 and, for three hosts, 6%. No formation energy was checked against a measurement. In r²SCAN+rVV10, and mostly in Mo and W dichalcogenides, a cell about twice as large moved formation energies and levels by 0.02 eV on average (under 1% of the mean energy or gap), though a shallow carrier's can move by 0.2. In that functional VASP repeated 49 formation energies to 0.02 eV on average (0.7% of their mean size), and 99 levels to under 0.01 eV (0.3% of the gap). In 59 cases from across this kind, a search with three times the starts found an HSE06 state that was over 0.1 eV lower (4% of a typical gap) at 10 of 195 charges, by up to 0.85 eV, though at none in a Mo or W dichalcogenide.", "definitions": "A defect counts as named while its guests stay near their sites and no other atom leaves its own by most of a bond. Other defects of the same atoms, such as swaps, weren't searched in full. Charge transition levels are thermodynamic, between the lowest shapes and spins found at each charge, and include the weakly screened energy of charging a sheet in vacuum. Of the band gaps, only the screened hybrid's and G₀W₀'s have that energy too, so a level just beyond another method's edge (a negative depth) can be inside a free sheet's gap. The screened hybrid's depths can be a few tenths of an eV too large, as its gap is mostly wider than G₀W₀'s and lacks spin–orbit coupling. A substrate or a dielectric would narrow the gap, and make donors and acceptors shallower. A carrier spreads over the cell if its mean weight on the outer half of the atoms is over 60% of that on all. A charge that is only such a carrier isn't counted, and a method that doesn't hold a charge has no value for its levels. A defect that is positive at mid-gap acts as a donor, and one that is negative as an acceptor, while a neutral one may still be a deep trap. There two charges are given where a level lies within 0.1 eV, and a neutral defect's spread carrier counts as given up. The screening length is 2π times the in-plane polarisability. One-electron levels are Kohn–Sham eigenvalues above that method's valence band, aligned by the far atoms with no charge correction. They're among the ten bands on either side of the last filled one, less those that spread over the cell. Without spin or spin–orbit coupling each holds two electrons. HSE06's solid reservoirs have r²SCAN+rVV10's cells, which are scaled to its own minimum unless they hold layers, chains or molecules. In a limit that is rich in one of the host's elements, the monolayer sets the other's, and no further compound is considered. A method in which the monolayer is unstable against its elements has no such limits. Heights count from the bent sheet, and nearest atoms are in Å from the defect's middle, with z along the normal. Moments are Hirshfeld's. A small v is a vacancy.", "notes": ["Y_Mo(+1) is counted, in r²SCAN+rVV10 and the runs that start from it, with a net spin of 2 μB.", "Y_Mo(+1) has another spin within 0.05 eV in HSE06, so its spin is undecided.", "Y_Mo(+1) has opposed moments in HSE06, which favours them, so it may be a broken-symmetry stand-in for the true spin state. Its largest moment is 0.4 μB there, and 0.2 in r²SCAN+rVV10.", "Y_Mo(0) has another spin within 0.05 eV in HSE06, so its spin is undecided.", "Y_Mo(0) has opposed moments in HSE06, which favours them, so it may be a broken-symmetry stand-in for the true spin state. Its largest moment is 0.4 μB there, and 0.3 in r²SCAN+rVV10.", "Y_Mo(-1) has opposed moments in HSE06, which favours them, so it may be a broken-symmetry stand-in for the true spin state. Its largest moment is 0.4 μB there, and 0.3 in r²SCAN+rVV10.", "In r²SCAN+rVV10 the level to the charge +2 lies well inside the valence band, and isn't listed.", "In HSE06 the charge +1 is stable over less than 0.15 eV, which is within the method's error."], "host_values": {"vacuum": "Energies count from the mean of the two faces' vacuum levels. In HSE06 that of the S face, at positive z, lies 0.78 eV above the Se face's.", "lattice_constants_Å": {"HSE06": [3.215], "r²SCAN+rVV10": [3.237], "rev-vdW-DF2": [3.236]}, "bonds_in_HSE06_Å": {"Mo–S": [2.4], "Mo–Se": [2.5]}, "band_gap_eV": {"HSE06": 2.1, "screened hybrid": 2.59, "r²SCAN+rVV10": 1.67, "rev-vdW-DF2": 1.61, "r²SCAN+rVV10 with spin–orbit coupling": 1.6, "G₀W₀ from r²SCAN, on HSE06's structure": 2.33}, "valence_band_from_the_vacuum_eV": {"HSE06": -6.07, "screened hybrid": -6.33, "r²SCAN+rVV10": -5.88, "rev-vdW-DF2": -5.86, "r²SCAN+rVV10 with spin–orbit coupling": -5.82}, "static_screening_length_in_r²SCAN+rVV10_Å": 46.3, "formation_energy_eV_per_formula_unit": {"HSE06": -2.58, "r²SCAN+rVV10": -2.38, "rev-vdW-DF2": -2.23}}, "formation_energy_when_neutral_eV": {"from hcp Y and bcc Mo": {"HSE06": 0.71, "r²SCAN+rVV10": 0.31, "rev-vdW-DF2": 0.53}}, "charge_with_the_Fermi_level_at_mid_gap": {"HSE06": "0 or -1", "screened hybrid": "0 or -1", "r²SCAN+rVV10": "0 or -1", "rev-vdW-DF2": "-1"}, "charges_stable_within_the_gap": {"HSE06": [1, 0, -1, -2], "screened hybrid": [1, 0, -1, -2]}, "charge_transition_levels": [{"transition": "(+1/0)", "caution": "Some of these results are doubtful; see the notes after them.", "from_the_vacuum_eV": {"HSE06": -6.06, "screened hybrid": -6.05, "r²SCAN+rVV10": -6.0, "rev-vdW-DF2": -5.98, "r²SCAN+rVV10 with spin–orbit coupling": -6.0}, "above_the_valence_band_eV": {"HSE06": 0.01, "screened hybrid": 0.28, "r²SCAN+rVV10": -0.12, "rev-vdW-DF2": -0.12, "r²SCAN+rVV10 with spin–orbit coupling": -0.18}, "below_the_conduction_band_eV": {"HSE06": 2.1, "screened hybrid": 2.31, "r²SCAN+rVV10": 1.79, "rev-vdW-DF2": 1.73, "r²SCAN+rVV10 with spin–orbit coupling": 1.78}, "notes_on_the_results": {"caution": ["At the charge +1, r²SCAN+rVV10 has another shape or spin than HSE06, and rev-vdW-DF2 starts from that."]}}, {"transition": "(0/-1)", "from_the_vacuum_eV": {"HSE06": -5.05, "screened hybrid": -5.07, "r²SCAN+rVV10": -5.11, "rev-vdW-DF2": -5.2, "r²SCAN+rVV10 with spin–orbit coupling": -5.1}, "above_the_valence_band_eV": {"HSE06": 1.02, "screened hybrid": 1.27, "r²SCAN+rVV10": 0.77, "rev-vdW-DF2": 0.66, "r²SCAN+rVV10 with spin–orbit coupling": 0.72}, "below_the_conduction_band_eV": {"HSE06": 1.09, "screened hybrid": 1.32, "r²SCAN+rVV10": 0.89, "rev-vdW-DF2": 0.95, "r²SCAN+rVV10 with spin–orbit coupling": 0.88}}, {"transition": "(-1/-2)", "from_the_vacuum_eV": {"HSE06": -4.11, "screened hybrid": -4.13, "r²SCAN+rVV10": -4.13, "rev-vdW-DF2": -4.15, "r²SCAN+rVV10 with spin–orbit coupling": -4.13}, "above_the_valence_band_eV": {"HSE06": 1.95, "screened hybrid": 2.21, "r²SCAN+rVV10": 1.75, "rev-vdW-DF2": 1.71, "r²SCAN+rVV10 with spin–orbit coupling": 1.69}, "below_the_conduction_band_eV": {"HSE06": 0.15, "screened hybrid": 0.39, "r²SCAN+rVV10": -0.08, "rev-vdW-DF2": -0.1, "r²SCAN+rVV10 with spin–orbit coupling": -0.09}}], "agreement_of_the_methods": "HSE06, r²SCAN+rVV10 and rev-vdW-DF2 agree on the sign of the formation energy from the elements, and span 0.40 eV, or 56% of the largest. HSE06, screened hybrid, r²SCAN+rVV10 and rev-vdW-DF2 agree on its charge at mid-gap, though a level lies close to there. From the vacuum, the 4 functionals' (+1/0) levels span 0.08 eV, or 4% of HSE06's gap. From the vacuum, the 4 functionals' (0/-1) levels span 0.15 eV, or 7% of HSE06's gap. From the vacuum, the 4 functionals' (-1/-2) levels span 0.04 eV, or 2% of HSE06's gap.", "states": [{"charge": 1, "method": "HSE06", "net_spin_μB": 0, "structure": "One Y lies 0.40 Å along the normal from a site of Mo, with 3 S at 2.58 Å, 3 Se at 2.79 and 2.81 (×2) Å and 6 Mo at 3.36 (×2), 3.39 (×2) and 3.42 (×2) Å. The sheet bends by 0.2 Å across the cell.", "largest_moments_μB": ["Mo -0.39", "Mo 0.39", "Mo 0.30", "Mo -0.30", "Mo -0.06", "Mo 0.06"], "Bader_charges_e": ["Y +1.80"], "one_electron_levels_in_the_gap_eV": {"HSE06": ["0.62: up, empty, 61% on Mo, 17% on S, 16% on Se, 5% on Y", "1.01: up, empty, 58% on Mo, 23% on S, 13% on Se, 6% on Y", "1.84: up, empty, 72% on Mo, 15% on Se, 13% on S", "0.62: down, empty, 61% on Mo, 17% on S, 16% on Se, 5% on Y", "1.01: down, empty, 58% on Mo, 23% on S, 13% on Se, 6% on Y", "1.84: down, empty, 72% on Mo, 15% on Se, 13% on S"], "r²SCAN+rVV10 with spin–orbit coupling": ["0.26 (×2): empty", "0.32: empty", "0.63: empty", "1.18: empty", "1.56: empty"]}, "charge_correction_eV": 0.72, "nearest_atoms": ["Y 0.00 0.00 0.63", "Se 1.67 -0.96 -1.40", "Se -0.02 1.98 -1.38", "Se -1.72 -0.97 -1.38", "S 1.94 -1.12 1.87", "S -0.02 2.27 1.86", "S -1.98 -1.11 1.87", "Mo 1.71 -2.87 0.23", "Mo 3.34 -0.04 0.23", "Mo 1.63 2.94 0.24", "Mo -1.73 -2.88 0.24", "Mo -1.62 2.98 0.24", "Mo -3.39 -0.09 0.24", "S -3.22 1.86 1.69"], "next_states_found": [{"higher_by_eV": {"HSE06": 0.0}, "net_spin_μB": 2, "structure": "One Y lies 0.39 Å along the normal from a site of Mo, with 3 S at 2.58 Å, 3 Se at 2.81 Å and 6 Mo at 3.37 (×2), 3.39 (×2) and 3.42 (×2) Å. The sheet bends by 0.1 Å across the cell."}, {"higher_by_eV": {"HSE06": 0.17}, "net_spin_μB": 0, "structure": "One Y lies 0.44 Å along the normal and 0.05 Å sideways from a site of Mo, with 3 S at 2.57 Å, 3 Se at 2.81 (×2) and 2.83 Å and 6 Mo at 3.38 (×4) and 3.40 (×2) Å. The sheet bends by 0.2 Å across the cell."}]}, {"charge": 0, "method": "HSE06", "net_spin_μB": 1, "structure": "One Y lies 0.30 Å along the normal from a site of Mo, with 3 S at 2.59 Å, 3 Se at 2.78 Å and 6 Mo at 3.36 Å.", "largest_moments_μB": ["Mo 0.40", "Mo 0.40", "Mo 0.36", "Mo -0.36", "Mo -0.36", "Mo 0.36", "Y 0.07"], "Bader_charges_e": ["Y +1.79"], "one_electron_levels_in_the_gap_eV": {"HSE06": ["0.07: up, filled, 68% on Mo, 17% on Se, 12% on S", "0.13: up, filled, 62% on Mo, 19% on S, 15% on Se", "1.06: up, empty, 59% on Mo, 22% on S, 13% on Se, 6% on Y", "1.79: up, empty, 71% on Mo, 16% on Se, 13% on S", "0.10: down, filled, 66% on Mo, 16% on Se, 15% on S", "0.94: down, empty, 64% on Mo, 15% on S, 14% on Se, 6% on Y", "1.25: down, empty, 57% on Mo, 23% on S, 13% on Se, 7% on Y", "2.04: down, empty, 72% on Mo, 15% on Se, 13% on S"], "r²SCAN+rVV10 with spin–orbit coupling": ["0.06: filled", "0.12: filled", "0.45: empty", "0.58: empty", "0.73: empty", "1.38: empty", "1.56: empty"]}, "nearest_atoms": ["Y 0.00 0.00 0.50", "Se -0.01 1.98 -1.45", "Se -1.72 -0.98 -1.45", "Se 1.71 -0.99 -1.46", "S 1.92 -1.11 1.83", "S -0.02 2.22 1.83", "S -1.93 -1.09 1.83", "Mo -1.65 2.93 0.21", "Mo -3.36 -0.04 0.21", "Mo -1.74 -2.86 0.21", "Mo 1.60 2.94 0.20", "Mo 1.72 -2.88 0.21", "Mo 3.35 -0.05 0.20"], "next_states_found": [{"higher_by_eV": {"HSE06": 0.04}, "net_spin_μB": 3, "structure": "One Y lies 0.30 Å along the normal from a site of Mo, with 3 S at 2.59 Å, 3 Se at 2.77 Å and 6 Mo at 3.37 Å."}]}, {"charge": -1, "method": "HSE06", "net_spin_μB": 0, "structure": "One Y lies 0.24 Å along the normal from a site of Mo, with 3 S at 2.59 Å, 3 Se at 2.76 Å and 6 Mo at 3.33 (×2), 3.35 (×3) and 3.37 Å.", "largest_moments_μB": ["Mo -0.42", "Mo 0.42", "Mo 0.24", "Mo -0.24", "Mo -0.18", "Mo 0.18"], "Bader_charges_e": ["Y +1.77"], "one_electron_levels_in_the_gap_eV": {"HSE06": ["0.23: up, filled, 62% on Mo, 18% on Se, 16% on S", "0.40: up, filled, 63% on Mo, 16% on S, 15% on Se, 6% on Y", "1.21: up, empty, 56% on Mo, 23% on S, 14% on Se, 7% on Y", "2.07: up, empty, 72% on Mo, 15% on Se, 13% on S", "0.23: down, filled, 62% on Mo, 18% on Se, 16% on S", "0.40: down, filled, 63% on Mo, 16% on S, 15% on Se, 6% on Y", "1.21: down, empty, 57% on Mo, 23% on S, 14% on Se, 7% on Y", "2.07: down, empty, 72% on Mo, 15% on Se, 12% on S"], "r²SCAN+rVV10 with spin–orbit coupling": ["0.19 (×2): filled", "0.32 (×2): filled", "0.72 (×2): empty"]}, "charge_correction_eV": 0.74, "nearest_atoms": ["Y 0.00 0.00 0.41", "Se 1.72 -0.98 -1.50", "Se -1.72 -0.98 -1.50", "Se 0.00 2.01 -1.48", "S 1.90 -1.09 1.79", "S -1.90 -1.09 1.79", "S 0.00 2.20 1.79", "Mo -1.68 -2.86 0.18", "Mo 1.68 -2.86 0.18", "Mo 3.34 -0.06 0.18", "Mo -3.34 -0.06 0.18", "Mo -1.62 2.94 0.19", "Mo 1.62 2.94 0.19"], "next_states_found": [{"higher_by_eV": {"HSE06": 0.06}, "net_spin_μB": 2, "structure": "One Y lies 0.24 Å along the normal from a site of Mo, with 3 S at 2.59 (×2) and 2.61 Å, 3 Se at 2.75 Å and 6 Mo at 3.33 (×2), 3.35 (×2) and 3.37 (×2) Å."}]}, {"charge": -2, "method": "HSE06", "net_spin_μB": 1, "structure": "One Y lies 0.18 Å along the normal from a site of Mo, with 3 S at 2.58 and 2.60 (×2) Å, 3 Se at 2.73 and 2.75 (×2) Å and 6 Mo at 3.30 (×2), 3.33 (×2) and 3.37 (×2) Å.", "largest_moments_μB": ["Mo 0.28", "Mo 0.28", "Mo 0.14", "Mo 0.14", "Y 0.07", "S 0.07", "S 0.07"], "Bader_charges_e": ["Y +1.75"], "one_electron_levels_in_the_gap_eV": {"HSE06": ["0.36: up, filled, 59% on Mo, 21% on Se, 16% on S, 5% on Y", "0.40: up, filled, 64% on Mo, 17% on Se, 14% on S, 5% on Y", "0.71: up, filled, 53% on Mo, 26% on S, 13% on Se, 7% on Y", "0.56: down, filled, 62% on Mo, 17% on Se, 14% on S, 6% on Y", "0.63: down, filled, 61% on Mo, 17% on S, 16% on Se, 6% on Y", "1.34: down, empty, 55% on Mo, 25% on S, 13% on Se, 6% on Y"], "r²SCAN+rVV10 with spin–orbit coupling": ["0.29: filled", "0.38: filled", "0.47: filled", "0.54: filled", "0.64: filled", "0.90: empty"]}, "charge_correction_eV": 3.0, "nearest_atoms": ["Y 0.00 0.00 0.33", "Se -1.76 -0.98 -1.53", "Se -0.03 2.02 -1.53", "S 1.85 -1.07 1.78", "Se 1.70 -0.98 -1.56", "S -0.03 2.18 1.76", "S -1.90 -1.06 1.76", "Mo 1.66 -2.85 0.15", "Mo 3.30 -0.01 0.15", "Mo 1.61 2.91 0.16", "Mo -1.71 -2.85 0.16", "Mo -1.64 2.94 0.17", "Mo -3.36 -0.05 0.17"]}], "run_times": ["r²SCAN+rVV10 single point in our DFT code (48 atoms): 18 s on 4 vCPUs (AMD EPYC).", "r²SCAN+rVV10 rough relaxations of the search, up to eight in turn, in our DFT code, 16 runs (48 atoms): 79 to 1,318 s each on 4 vCPUs (AMD EPYC 9755).", "relaxations with a learned potential, and not DFT (48 atoms): 7 s on one shared H100.", "r²SCAN+rVV10 single point in our DFT code, 6 runs (108 atoms): 32 to 199 s each on 16 vCPUs (AMD EPYC, AMD EPYC 9755).", "r²SCAN+rVV10 relaxation in our DFT code, 8 runs (108 atoms): 124 to 345 s each on 16 vCPUs (AMD EPYC 9755, Intel Xeon 6975P-C).", "HSE06 single point in our DFT code (108 atoms): 18 s on one H200.", "HSE06 relaxation in our DFT code, 10 runs (108 atoms): 12 to 49 s each on one H100.", "HSE06 search for a lower electronic state in our DFT code, 4 runs (108 atoms): 39 to 49 s each on one H100.", "r²SCAN+rVV10 search for a lower electronic state in our DFT code, 5 runs (108 atoms): 371 to 1,431 s each on 16 vCPUs (AMD EPYC 9755, Intel Xeon 6975P-C).", "screened hybrid single point in our DFT code (108 atoms): 24 s on one H200.", "screened hybrid single point with a search for a lower electronic state in our DFT code, 4 runs (108 atoms): 86 to 103 s each on one H100.", "rev-vdW-DF2 single point in our DFT code (108 atoms): 30 s on 16 vCPUs (AMD EPYC).", "rev-vdW-DF2 relaxation with a search for a lower electronic state in our DFT code, 4 runs (108 atoms): 279 to 362 s each on 16 vCPUs (AMD EPYC 9755, Intel Xeon 6975P-C).", "r²SCAN+rVV10 spin–orbit single point in our DFT code (108 atoms): 14 s on one H200.", "r²SCAN+rVV10 spin–orbit single point with a search for a lower electronic state in our DFT code, 4 runs (108 atoms): 37 to 146 s each on one H100."]}